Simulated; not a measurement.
{"formula": "Y2RuAl3", "space_group": "R-3m", "property": "Bader charges", "method": {"name": "r²SCAN, with Bader's analysis of the density", "program": "our DFT code", "known_error": "In our tests on over 100 crystals, our DFT code's and VASP's mean charges of an element differed by 0.01 e in the median, and by about 0.3 e at most, in perchlorates, where our DFT code's match a calculation with all the electrons."}, "notes": ["A Bader charge is not an oxidation state: in a salt it's usually smaller, and in an alloy it also counts how the atoms share the space.", "Our own script averages the atoms' charges, and gives any maximum of the density on a bond between two like atoms of a non-metal or metalloid to those atoms.", "Electrons between the atoms, as in an electride, count as an atom's unless the density has a maximum there."], "caution": "The crystal's structure or ground state is in some doubt; see the notes after the results.", "structure": {"cell": {"a": 5.471, "c": 13.276}, "sites": [["Y", "6c", 0, 0, 0.3733], ["Ru", "3a", 0, 0, 0], ["Al", "9d", 0.5, 0, 0.5]], "relaxed_in": "r²SCAN", "starting_structure": "a calculated one from the Alexandria database"}, "values": {"mean_charges_e": {"Y": 1.49, "Ru": -2.51, "Al": -0.15}, "mean_basin_volumes_Å3": {"Y": 16.0, "Ru": 29.2, "Al": 17.9}}, "ground_state": {"method": "r²SCAN", "program": "our DFT code", "energy_above_hull_meV_per_atom": 59, "magnetic_order": "none"}, "notes_on_the_results": {"notes": ["The remaining notes are on the crystal's structure and ground state.", "The crystal lies 59 meV per atom above another structure of this formula, one built by analogy with a form of Sc₂RuAl₃, in space group P6_3/mmc."]}, "run_times": {"this_property": ["Our DFT code, r²SCAN single point with Bader charges (6 atoms, 9×9×9 k-mesh): 8 s on 4 vCPUs (AMD EPYC)."]}}